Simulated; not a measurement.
{"formula": "Sc0.75Y0.25AlO3", "space_group": "Pnma", "property": "random alloy", "of": {"alloy": "Sc1-xYxAlO3", "x": 0.25}, "method": {"name": "r²SCAN on a special quasirandom cell of 120 atoms, at 0 K and without the entropy of mixing; the gap is HSE06's without spin–orbit coupling, self-consistent on one k-point, plus what a dense mesh adds in the end members, and with degenerate band edges averaged", "program": "The DFT code, and icet 4.0 for the arrangement", "known_error": "In our tests on 19 crystals other than halides to which it gave over 6 eV, HSE06 missed the measured gap, mostly an edge of absorption, by 0.65 eV on average, and was usually too narrow; in 15 alloys, mostly of tetrahedral semiconductors, its bowing was 0.2 eV off on average."}, "notes": ["A point with no name holds a band edge of an end member, and in the alloy may lie on a valley's slope.", "In our tests two codes' mixing energies differed by up to 1.3 meV per atom, which here would be 0.03 eV in the interaction parameter.", "The formation energy is relative to hcp Sc (ferromagnetic in r²SCAN, unlike the real metal; the moments lower that metal by about 40 meV per Sc atom), hcp Y (ferromagnetic in r²SCAN, unlike the real metal; the moments lower that metal by about 40 meV per Y atom), fcc Al and O₂ molecules.", "Coordinates of k are in the reciprocal axes of the conventional cell."], "structure": {"cell": {"a": 5.258, "b": 7.257, "c": 4.995}, "sites": [[{"Sc": 0.75, "Y": 0.25}, "4c", 0.066, 0.25, 0.4803], ["Al", "4a", 0, 0, 0], ["O", "4c", 0.4612, 0.25, 0.6123], ["O", "8d", 0.1976, 0.5579, 0.6953]], "relaxed_in": "r²SCAN", "starting_structure": "one between the relaxed ScAlO3 and YAlO3, both begun in the structure of ScAlO3, which is a measured one from the Crystallography Open Database"}, "values": {"band_gap_eV": 6.56, "band_gap_with_spin_orbit_eV": 6.56, "gap_type": "indirect", "valence_top_at": "Γ", "conduction_bottom_at": "near k = (0, 0, 0.43)", "least_direct_gap_eV": 6.77, "gaps_to_the_conduction_edge_at_other_points_eV": {"zone-boundary point k = (0, 0.5, 0.5)": 6.66, "near k = (0, 0, 0.27)": 6.67, "near k = (0, 0.43, 0)": 6.68, "near k = (0, 0, 0.13)": 6.75, "near k = (0.33, 0, 0)": 6.77, "zone-boundary point k = (0.5, 0, 0)": 6.78}, "bowing_at_this_x_eV": 1.45, "end_members_gaps_in_this_structure_eV": {"ScAlO3": 6.57, "YAlO3": 7.36}, "mixing_energy_meV_per_atom": 13.4, "interaction_parameter_eV_per_shared_site": 0.356, "formation_energy_eV_per_atom": -3.573, "density_g_per_cm3": 4.56, "volume_Å3_per_atom": 9.53, "volume_above_vegards_law_percent": 0.3}, "ground_state": {"method": "r²SCAN", "program": "dft", "energy_above_hull_meV_per_atom": 32}, "notes_on_the_results": {"notes": ["The bowing is of the gap from Γ to near k = (0, 0, 0.43), which is 6.57 eV in ScAlO3 and 7.62 in YAlO3.", "Among measured and predicted phases the hull is of Sc3AlO6 (R-3), Y3Al5O12 (Ia-3d) and Al2O3 (R-3c), and lies 19 meV per atom below the end members in this structure, from which the mixing energy is taken.", "The structure is the supercell's average, in ScAlO3's symmetry, and the atoms lie up to 0.16 Å from its sites. A learned potential took the relaxation's first steps, and DFT finished it."]}, "run_times": {"this_property": ["r²SCAN single point, 2 runs (20 atoms): 8 s (216 k-points) and 9 s (72 k-points, spin-polarised) on 4 vCPUs (AMD EPYC).", "r²SCAN relaxation (20 atoms, 72 k-points, 5 steps): 8 s on 4 vCPUs (AMD EPYC 9R45).", "r²SCAN single point with band energies, 2 runs (20 atoms, 72 k-points): 10 s (bands at 30 k-points) and 27 s (bands at 91 k-points) on 4 vCPUs (Intel Xeon).", "The learned potential PET-MAD, first guess at the structure, which DFT may not use (20 atoms): 14 s on 4 vCPUs (Intel Xeon).", "r²SCAN single point, 5 runs (20 atoms): from 11 s (48 k-points) to 27 s (200 k-points) on 4 vCPUs (Intel Xeon), summing to 94 s.", "r²SCAN relaxation, 2 runs (5 steps): 9 s (20 atoms, 54 k-points) and 84 s (120 atoms, 2×2×2 k-mesh) on 16 vCPUs (Intel Xeon).", "r²SCAN relaxation (20 atoms, 36 k-points, 5 steps): 18 s on 4 vCPUs (Intel Xeon).", "r²SCAN single point with band energies, 2 runs: 19 s (20 atoms, 54 k-points, bands at 80 k-points) and 31 s (120 atoms, 1 k-point, bands at 8 k-points) on 16 vCPUs (Intel Xeon).", "r²SCAN single point with band energies, 3 runs (20 atoms): from 9 s (6 k-points, bands at 9 k-points) to 14 s (54 k-points, bands at 12 k-points) on 4 vCPUs (Intel Xeon), summing to 33 s.", "The learned potential PET-MAD, relaxations of the shaken end members, with the choice of their supercell (120 atoms): 38 s on 4 vCPUs (Intel Xeon).", "HSE06 single point with band energies, 4 runs (20 atoms, bands at 9 k-points): from 19 s (36 k-points) to 44 s (24 k-points) on 16 vCPUs (Intel Xeon), summing to 1.8 min.", "icet and the learned potential PET-MAD, search for a special quasirandom structure, and its relaxation to start DFT from (120 atoms): 58 s on 4 vCPUs (Intel Xeon).", "r²SCAN+SOC single point with band energies, 2 runs (20 atoms, 6 k-points, bands at 9 k-points): 5 to 18 s each on 16 vCPUs (Intel Xeon).", "HSE06 single point with unfolded bands (120 atoms, 1 k-point, bands at 8 k-points): 24 min on 16 vCPUs (Intel Xeon).", "Together these used 7.8 vCPU-hours.", "Its runs, timed or not, include those on its pure end members."]}}